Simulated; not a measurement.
{"formula": "Mg30FeCrO32", "space_group": "Pmmm", "property": "a calculation that gave no result", "of": {"calculation": "a search for hops corrected in HSE06", "settings": {"ion": "Mg", "by": "vacancy", "directions": 1}}, "method": {"name": "a search for hops corrected in HSE06, for the crystal as relaxed in r²SCAN+U (U = 2.5 eV on Fe and 1 eV on Cr)", "program": "dft"}, "notes": ["The remaining notes are on the crystal's structure and ground state.", "In our tests on oxides, the gap in r²SCAN with a U missed measured ones by 0.5 eV on average, and was about as often too wide as too narrow.", "r²SCAN+U can choose the wrong magnetic order, or give one to a crystal that really has none.", "With a U, an order of the d orbitals can distort a crystal far more than it really does."], "caution": "Some of these results are doubtful; see the notes after them.", "structure": {"cell": {"a": 8.384, "b": 8.439, "c": 8.48}, "sites": [["Mg", "1a", 0, 0, 0], ["Mg", "1b", 0.5, 0, 0], ["Mg", "1c", 0, 0, 0.5], ["Mg", "1d", 0.5, 0, 0.5], ["Mg", "1e", 0, 0.5, 0], ["Mg", "1h", 0.5, 0.5, 0.5], ["Mg", "4u", 0, 0.25, 0.2485], ["Mg", "4v", 0.5, 0.2504, 0.2498], ["Mg", "4w", 0.2501, 0, 0.25], ["Mg", "4x", 0.2492, 0.5, 0.2493], ["Mg", "4y", 0.2501, 0.2484, 0], ["Mg", "4z", 0.2501, 0.2485, 0.5], ["Fe", "1f", 0.5, 0.5, 0], ["Cr", "1g", 0, 0.5, 0.5], ["O", "2i", 0.2495, 0, 0], ["O", "2j", 0.2505, 0, 0.5], ["O", "2k", 0.2523, 0.5, 0], ["O", "2l", 0.2466, 0.5, 0.5], ["O", "2m", 0, 0.2482, 0], ["O", "2n", 0, 0.2448, 0.5], ["O", "2o", 0.5, 0.243, 0], ["O", "2p", 0.5, 0.2501, 0.5], ["O", "2q", 0, 0, 0.2497], ["O", "2r", 0, 0.5, 0.2364], ["O", "2s", 0.5, 0, 0.2511], ["O", "2t", 0.5, 0.5, 0.258], ["O", "8A", 0.25, 0.2505, 0.2501]], "relaxed_in": "r²SCAN+U (U = 2.5 eV on Fe and 1 eV on Cr)", "starting_structure": "a calculated one from the Materials Project"}, "ground_state": {"method": "r²SCAN+U", "program": "dft", "energy_above_hull_meV_per_atom": 30, "magnetic_order": "ferrimagnetic"}, "notes_on_the_results": {"notes": ["Those differ slightly, which adds to the error of any difference between the runs, and can by itself fail a check.", "No barrier is given for Mg by vacancies, since in the saddle's supercell, atoms over 4.5 Å from the vacancy ended with their orbitals filled otherwise than in the perfect crystal. The search ran in the learned potential PET-OMat, in a supercell of 64 atoms that repeats every 8.4 Å, with the crystal's lattice held. The vacancy is made by removing Mg²⁺, against a uniform background charge. The lattice is r²SCAN+U's, and HSE06's own could give another barrier. r²SCAN+U by the DFT code ran first, and put the saddle that seems to limit the path at 2.45 eV above one form of the vacancy, which needn't be the lowest in r²SCAN+U, with no correction for the cell's size. That isn't HSE06's value. As the potential relaxes it in this supercell, without DFT, the vacancy is lowest at Mg5. It is 0.02 eV higher at Mg6, 0.51 eV higher at Mg2, 0.52 eV higher at Mg10 and 0.52 eV higher at Mg3. In HSE06, Mg5 is the lowest, and Mg6 is as low, Mg10 is 0.11 eV higher, Mg3 is 0.12 eV higher, Mg12 is 0.13 eV higher, Mg2 is 0.17 eV higher, Mg8 is 0.18 eV higher, Mg9 is 0.21 eV higher, Mg7 is 0.24 eV higher and Mg4 is 0.27 eV higher. Energies are counted from the vacancy's lowest form, and the potential's values, in the same supercell, are in brackets. Those values and all of the potential's other figures below come from structures that the potential relaxed and DFT didn't. The vacancy's hops calculated in HSE06 are one from Mg10 to Mg11, of 3.00 Å along ⟨011⟩, with its saddle at 2.17 eV (2.73); one from Mg5 to Mg10, of 2.97 Å along ⟨101⟩, at 2.17 eV (2.21); one from Mg6 to Mg10, of 2.99 Å along ⟨101⟩, at 2.21 eV (2.22); one from Mg5 to Mg7, of 2.98 Å along ⟨011⟩, at 2.21 eV (2.42); one from Mg6 to Mg8, of 2.99 Å along ⟨011⟩, at 2.21 eV (2.53); one from Mg10 to Mg12, of 3.00 Å along ⟨011⟩, at 2.22 eV (2.73); one from Mg12 to Mg7, of 2.99 Å along ⟨101⟩, at 2.23 eV (2.76); one from Mg3 to Mg7, of 3.00 Å along ⟨011⟩, at 2.25 eV (2.49); one from Mg3 to Mg12, of 2.97 Å along ⟨110⟩, at 2.25 eV (2.57); one from Mg6 to Mg12, of 2.98 Å along ⟨110⟩, at 2.26 eV (2.54); one from Mg5 to Mg11, of 2.98 Å along ⟨110⟩, at 2.26 eV (2.57); one from Mg2 to Mg8, of 2.99 Å along ⟨011⟩, at 2.26 eV (2.62); one from Mg12 to Mg4, of 2.96 Å along ⟨110⟩, at 2.29 eV (2.69); one from Mg7 to Mg1, of 2.98 Å along ⟨011⟩, at 2.31 eV (2.60); one from Mg2 to Mg11, of 2.96 Å along ⟨110⟩, at 2.33 eV (2.69); one from Mg11 to Mg1, of 2.96 Å along ⟨110⟩, at 2.39 eV (2.72). The potential's own energies, on structures that it relaxed and DFT didn't, give 2.22 eV in this supercell. Taken as they stand, DFT's give a path in the ac plane at 2.21 eV. That figure fails a check, so it may be far off, and doesn't count as a value. The potential's own figures are also in doubt, since the vacancy's forms shift against each other by 0.61 eV between supercells of 64 and 256 atoms. Within one search, any second potential only recalculates the energies, with no atom moved, and its figures aren't given here.", "The remaining notes are on the crystal's structure and ground state.", "The crystal's relaxation began in space group P4/mmm with 64 atoms in the primitive cell, and didn't keep that symmetry.", "The lowest calculated mixture of competing phases rests on the fitted energy of Fe, with which that metal's compounds are usually off by 0.1 eV for each of its atoms, and seldom by over 0.3. Alloys and other metal-rich compounds of Fe are left out in r²SCAN+U, and one of them might lower the mixture."]}, "run_times": {"this_calculation": ["HSE06 single point, 41 runs (spin-polarised): from 19 s (64 atoms, 2 k-points) to 5.6 min (63 atoms, 1 k-point, charged cell) on 16 vCPUs, summing to 81 min.", "r²SCAN+U single point, 72 runs (spin-polarised): from 17 s (64 atoms, 2 k-points) to 5.3 min (63 atoms, 1 k-point, charged cell) on 4 vCPUs, summing to 79 min.", "The learned potential PET-OMat, relaxations and nudged elastic bands for a vacancy's hops, then single points of the smaller cell in MACE-MPA-0 (63 atoms, at least 30 paths, minima and saddles relaxed again with 255 atoms): 8.6 min on 16 vCPUs (AMD EPYC).", "The learned potential PET-OMat, finite-difference Hessian to precondition DFT's steps, 26 runs (63 atoms): 23 to 54 s each on 4 vCPUs, summing to 18 min.", "r²SCAN+U single point, 56 runs (63 atoms, 1 k-point, spin-polarised, charged cell): 64 s to 27 min each on 4 vCPUs, summing to 8.3 h.", "Together these used 63 vCPU-hours."]}}